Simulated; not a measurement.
{"series": "interstitial Zn in a stack of amorphous HfO₂ on amorphous InGaZn₄O₇, by its depth at interface 2, amorphous InGaZn₄O₇ over amorphous HfO₂", "what_changes": "its depth, and with it the local bonds and strain, and the potential of any built-in field, which in a glass is an accident of this small cell", "about": "These values are gathered from the members' own records, and the series may have further members that aren't given here. A pair of members is compared in the methods that have both. The methods disagree on it if two put it in opposite orders, each by more than any stated margin, and it's otherwise too close to tell if one is within that margin. Signs are counted likewise. A percentage is null where the mean size is within the margin. Agreement between methods doesn't show that they're right.", "quantities": [{"quantity": "the formation energy of charge +2, in eV, with atoms exchanged with their elements and the Fermi level at the valence edge of amorphous InGaZn₄O₇", "methods_and_checks": ["Plane-wave PAW DFT, with waves that fade out about a cutoff of 510 eV and end at 561, the one k-point (¼, ¼, ¼) and 0.01 eV of Gaussian smearing. The meta-GGA r²SCAN and the screened hybrid HSE06 each relaxed all the atoms, at a fixed lattice. Each cell is a periodic stack of 200 to 350 atoms or so, and a charge's images are corrected for in a model of layered dielectrics. Each charge has the lowest form that a search found near that site with the charge kept at the defect. Where a level lies outside the stack's gap, one of its charges is only metastable, and may lie several eV over a form that gives its carrier to the bands. A layer's band edges are calculated apart, in the same functional on a k-mesh, and lined up by the potential at its inner atoms. They are the bulk material's, and lack a thin layer's confinement, though a monolayer's are those of the lone sheet. A crystal's have r²SCAN's shift from spin–orbit coupling, which nothing else has, and a glass's lie in the tails of its bands. Against 10 measured levels of dangling bonds at Si and SiC under SiO₂, HSE06 was 0.58 eV off on average (28% of the gap). That failed our check, as it did no better between like cases than predicting no change. On Si its +1/0 levels were on average 0.31 eV too low (28%), and its 0/−1 levels 0.13 eV too high (12%). On SiC those of a C adatom over a second-layer C, which may not be the measured centre, were 2.01 eV too high (62%). Against 46 measured levels of main-group defects in bulk crystals, placed in the middle of such stacks' channels, HSE06 gave a value for 43, and was 0.13 eV off on average (7% of the gap). That missed our marks, but beat predicting no change between like cases. Against 24 measured levels of transition metals placed likewise, HSE06 was 0.18 eV off on average (13% of the gap). That passed our check. Against 9 measured levels in insulators, which are less surely assigned, HSE06 gave a value for 7, and was 0.54 eV off on average (8% of the insulator's calculated gap), mostly too low. That missed our marks, but beat predicting no change between like cases. Against 36 measured valence offsets at insulators, HSE06 was 0.73 eV off on average (36% of their size), mostly too low. That missed our marks, but beat predicting no change between like cases. HSE06's isotropic hyperfine couplings were a median of 22% from 9 measured ones. That missed our marks, but beat predicting no change between like cases."], "members": [{"member": "5.9 Å into the amorphous HfO₂ from interface 1, amorphous InGaZn₄O₇ under amorphous HfO₂ (started beside O72)", "note": "Its own record counts from the other face of amorphous InGaZn₄O₇, whose edge differs by +0.03 eV in HSE06. In HSE06 these atoms have left their sites in the clean stack, by up to 1.6 Å: in charge +2, Hf153. The energies and levels of such a charge include that rearrangement. A cell of twice the area moves HSE06's energy of charge +2 by +0.33 eV, so the values aren't converged to better than that.", "HSE06": -5.03, "HISS": -6.21, "r²SCAN": -3.28}, {"member": "0.5 Å into the amorphous HfO₂ from interface 2, amorphous InGaZn₄O₇ over amorphous HfO₂ (started beside O108)", "HSE06": -5.95, "HISS": -7.11, "r²SCAN": -4.32}, {"member": "0.5 Å into the amorphous HfO₂ from interface 2, amorphous InGaZn₄O₇ over amorphous HfO₂ (started beside O257)", "HSE06": -5.95, "HISS": -7.11, "r²SCAN": -4.32}, {"member": "1.0 Å into the amorphous InGaZn₄O₇ from interface 2, amorphous InGaZn₄O₇ over amorphous HfO₂ (started beside O188)", "note": "In HSE06's charge +2 the stack has rebonded well beyond the defect, and an atom over 5 Å away has moved by over 1 Å. Its energy and levels include that rearrangement. In HSE06's charge +2 the added atom has pushed one of the stack's own over 2 Å away. The place given is the added atom's, and the trap may lie several Å from it. A cell of twice the area moves HSE06's energy of charge +2 by +0.18 eV, so the values aren't converged to better than that.", "HSE06": -6.17, "HISS": -7.35, "r²SCAN": -4.44}, {"member": "3.9 Å into the amorphous InGaZn₄O₇ from interface 2, amorphous InGaZn₄O₇ over amorphous HfO₂ (started beside O193)", "note": "In HSE06's charge +2 the added atom has displaced one of the stack's own, which leaves Zn51 as the interstitial. ", "HSE06": -5.43, "HISS": -6.52, "r²SCAN": -3.81}, {"member": "7.1 Å into the amorphous InGaZn₄O₇ from interface 2, amorphous InGaZn₄O₇ over amorphous HfO₂ (started beside O102)", "HSE06": -4.87, "HISS": -6.11, "r²SCAN": -3.22}], "agreement": {"margin": 0.05, "all methods": {"on_each_member's_sign": {"agree": 6, "disagree": 0}, "on_each_pair's_order": {"agree": 14, "disagree": 0, "too_close_to_tell": 1}}, "HISS against HSE06": {"on_each_member's_sign": {"agree": 6, "disagree": 0}, "on_each_pair's_order": {"agree": 14, "disagree": 0, "too_close_to_tell": 1}, "mean_difference": -1.17, "mean_absolute_difference_as_percent_of_the_mean_size": 21.0, "mean_absolute_difference_in_changes_between_members_as_percent_of_their_mean_size": 8.5}, "r²SCAN against HSE06": {"on_each_member's_sign": {"agree": 6, "disagree": 0}, "on_each_pair's_order": {"agree": 14, "disagree": 0, "too_close_to_tell": 1}, "mean_difference": 1.67, "mean_absolute_difference_as_percent_of_the_mean_size": 30.0, "mean_absolute_difference_in_changes_between_members_as_percent_of_their_mean_size": 9.9}}}]}